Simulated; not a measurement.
{"formula": "Ca2Al2O5", "space_group": "Fmmm", "property": "point defect", "of": {"defect": "Al on Ca's site"}, "method": {"name": "HSE06 supercell at one k-point, with the atoms held where r²SCAN left them after a search in PBEsol, and corrected for its size", "program": "VASP 6.6.1, with our DFT code for the band gap and the permittivities, and pydefect 0.10.1 for the correction"}, "notes": ["Charges from +1 to −3 were calculated, in a supercell of 90 atoms whose images lie 11.0 Å apart. There, at one mean-value k-point, away from Γ, VASP relaxed 20 defect structures with PBEsol, and then, with r²SCAN, the best at each charge that the defect held. A relaxation stops, often at its first step in the second functional, once it is predicted to gain under 4 meV more in the first or 8 meV in the second, and that gain is counted. One that runs out of steps may have up to 50 meV left. The size correction (after Kumagai and Oba) uses a static permittivity of 9.8 to 11.7 by axis.", "Only the nearest neighbours are listed, so longer bonds may be left out.", "The remaining notes are on the crystal's structure and ground state.", "The crystal lies 28 meV per atom above another structure of this formula, a measured one (COD 9002389) in space group Ima2.", "The gap in r²SCAN is typically 20 to 30% too narrow, by our tests."], "caution": "Some of these results are doubtful; see the notes after them.", "structure": {"cell": {"a": 7.439, "b": 7.616, "c": 14.447}, "sites": [["Ca", "16m", 0, 0.227, 0.1437], ["Al", "8d", 0.25, 0, 0.25], ["Al", "8g", 0.3232, 0, 0], ["O", "8f", 0.25, 0.25, 0.25], ["O", "8h", 0, 0.3356, 0], ["O", "8i", 0, 0, 0.2619], ["O", "16n", 0.2185, 0, 0.1082]], "relaxed_in": "r²SCAN", "starting_structure": "a calculated one from the Alexandria database"}, "values": {"host_band_gap_eV": 5.16, "stable_charges": null, "transition_levels": [{"charges": "+1/-1", "above_valence_band_eV": null, "below_conduction_band_eV": null}]}, "ground_state": {"method": "r²SCAN", "program": "our DFT code", "energy_above_hull_meV_per_atom": 28, "magnetic_order": "none"}, "notes_on_the_results": {"notes": ["VASP then ran HSE06 on three of the defect's structures and on the perfect cell, with the atoms held. Those are the states that were stable in r²SCAN or might become so, and the hybrid hasn't tested any other charge. The valence-band top is the perfect cell's highest level, moved by r²SCAN's step from its k-point to the true top, and the gap of 5.2 eV is HSE06's by our DFT code.", "As the Fermi level rises through the gap, the defect's charge seems to go from +1 to −1. (+1/−1) isn't settled: at a charge of 0, the search for a trapped electron found only one that has at most a quarter of its orbital on any one atom, and whose depth this method can't give. Such a carrier can still be a small polaron that one atom shares with its neighbours. By r²SCAN or r²SCAN+rVV10, with the self-interaction taken out, most that we examined had over two thirds of their orbital on seven atoms. Whatever that state's energy, the charges +1 and −1 cross 4.39 eV above the valence-band top and 0.76 eV below the conduction-band bottom, so the donor level is at least that deep. The charge of −1 may not be stable at all, since the state at a charge of 0 may lie lower.", "Counting from the valence-band top, the study from r²SCAN's energies, in the same gap, has (+1/−1) unsettled at 4.41 eV; (−1/−2) at 5.12 eV.", "At a charge of +1, it has 6 O at 1.91 to 2.18 Å, where Ca had 7 O at 2.23 to 2.49 Å (of which 1 O is now 3.05 Å away), and lies 0.5 Å off the site. At a charge of −1, it has 3 O at 1.84 to 1.91 Å, where Ca had 7 O at 2.23 to 2.49 Å (of which 4 O are now 2.98 to 3.51 Å away), and lies 1.0 Å off the site, and one O atom has moved 1.4 Å off its site.", "HSE06 often makes so wide a gap too narrow, by a few tenths of an eV or, in the widest, by over 2 eV, so levels may lie further from one edge or both than is given, and one just inside the true gap may be missed."], "on_the_method": {"known_error": "This sort of defect wasn't checked systematically, but donors' levels deeper than 0.1 eV were 0.3 eV from measured ones on average, and anion vacancies' 0.5 eV."}}, "run_times": {"this_property": ["Our DFT code, r²SCAN single point (18 atoms, 45 k-points): 8 s on 4 vCPUs (AMD EPYC).", "Our DFT code, HSE06 single point (18 atoms, 32 k-points): 25 s on 16 vCPUs (AMD EPYC).", "Our DFT code, r²SCAN single point with band energies (18 atoms, 96 k-points, bands at 4 k-points): 15 s on 4 vCPUs (AMD EPYC).", "Our DFT code, r²SCAN DFPT Γ-point phonons, permittivity and Born charges with their ground state (18 atoms, 45 k-points, further k-points of its own for the field's response): 24 s on 16 vCPUs (AMD EPYC).", "pydefect, finite-size charge corrections, 30 runs: 2 to 4 s each on 4 vCPUs (AMD EPYC), summing to 68 s.", "Its runs, timed or not, include those on the perfect crystal, and the semilocal search for the defect's structures."]}}